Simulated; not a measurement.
{"property": "adsorption energy", "adsorbate": "O", "adsorbate_name": "oxygen atom", "adsorbate_formula": "O", "surface": "bare monoclinic HfO₂(001)", "series": ["Adsorption of single atoms on bare monoclinic HfO₂(001), changing the element", "Adsorption of OHx on bare monoclinic HfO₂(001), changing the number of H", "Adsorption of O on bare HfO₂, changing its form and face", "Adsorption of O on monoclinic HfO₂(001), changing how the surface is ended"], "definition": "The energy of the slab with one adsorbate, less those of the relaxed clean slab and the free adsorbate, so that a negative one means binding. It has no zero-point, thermal or spin–orbit term.", "method": "Plane-wave PAW DFT, with a dipole correction and Gaussian smearing of 0.01 eV, extrapolated to none. r²SCAN+rVV10 relaxed the slabs at a cutoff of 570 eV with the Γ point. rev-vdW-DF2, RPBE-D3, HSE06-D3 and ωB97M-V are self-consistent single points on those structures, at 510 eV (570 for ωB97M-V). D3 is the dftd3 library's, with zero damping for RPBE and Becke–Johnson damping for HSE06. The free adsorbate is in a box, at Γ. The DFT code's cutoffs are the middle of a smooth edge, and its single points have its search for lower electronic states. The slab's runs have no spin, and that with the adsorbate was tested for a magnetic state.", "slab": "The slab was cut from the bulk crystal, with 4 trilayers, of which the lowest is held. Its back is bare and relaxed. Its cell has 64 O and 32 Hf, and one adsorbate on one side, which is 0.95 per nm².", "search": "The learned potential PET-MAD with D3 proposed poses from 64 starts and 8 further moves. DFT took a few steps in 14 trials, starting with 0 or 2 unpaired electrons, and went on to relax 4. The search didn't look for reactions with the surface or for sites beneath it, which may lie lower. Starts were put in contact, so a barrier may lie between the gas and a structure here.", "known_errors": "Against 25 measured energies of small molecules on bare MgO, TiO₂ and ZnO, r²SCAN+rVV10 passed our check. It missed them by 0.12 eV on average (20% of their mean), always binding too strongly, and changes between like cases by 0.08 eV (23%). The other methods' errors in the energies were 9% in rev-vdW-DF2, 17% in RPBE-D3, 24% in HSE06-D3 and 19% in ωB97M-V. None of those adsorbates was a radical or a reactive fragment, so this case counts as unchecked. In 76 adsorptions of molecules on silicon and, less often, its oxide and nitride, mostly weak ones, the mean differences from our values corrected to CCSD(T) were 8% (0.05 eV) for r²SCAN+rVV10, 10% for rev-vdW-DF2, 12% for ωB97M-V, 15% for RPBE-D3 and 17% for HSE06-D3. In 70 random cases, two searches that were at least as thorough as this one differed by over 0.05 eV in five (by up to 1.2 eV, or about 50%), and in a sixth only one of them found a minimum with the molecule whole. So a lower structure is missed in a few per cent or more. In 25 cases, 1.3 to 2 times the area moved the energy by 0.02 eV on average (1%), and 0.19 at most. In 27 cases on nine crystalline faces, a slab half as thick again moved it by 0.01 eV on average (1%) and 0.08 at most, but on rutile TiO₂(110) the thickness moved it by up to 0.3 eV (12%).", "notes": ["The energies here count from a higher, metastable form."], "adsorption_energy_eV": {"r²SCAN+rVV10": -3.0, "rev-vdW-DF2": -3.22, "RPBE-D3": -2.74, "HSE06-D3": -2.82, "ωB97M-V": -2.88}, "the_same_from_half_of_O2_eV": {"r²SCAN+rVV10": -0.17, "rev-vdW-DF2": -0.14, "RPBE-D3": 0.15, "HSE06-D3": -0.1, "ωB97M-V": -0.21}, "in_r²SCAN+rVV10": {"geometry": {"about": "A bond here is a distance within 0.4 Å of the sum of two covalent radii, or 0.3 Å with H.", "binding": "It is bonded to 2 Hf and 1 O of the surface.", "bonds_to_the_surface": {"adsorbate O to surface Hf (which had bonds to 6 O)": {"ang": [2.09], "bond_index_ICOBI": [0.55]}, "adsorbate O to surface Hf (which had bonds to 5 O)": {"ang": [2.31], "bond_index_ICOBI": [0.34]}, "adsorbate O to surface O (which had bonds to 2 Hf)": {"ang": [1.49], "bond_index_ICOBI": [0.94]}}, "height_of_its_lowest_O_over_the_outermost_O_ang": 0.21, "largest_move_in_the_slab_but_for_H_ang": {"O": 0.3}, "shortest_distance_to_its_periodic_images_ang": 10.18}, "parts_of_the_energy_eV": {"straining_the_slab": 1.14, "joining_the_two_in_those_shapes": -4.14}, "rVV10's_term_within_the_whole_eV": -0.12, "bader_charges_e": {"net_on_the_adsorbate's_atoms": -0.7, "at_its_closest_bonds_before_and_after": {"surface Hf (which had bonds to 6 O)": [2.67, 2.7], "surface Hf (which had bonds to 5 O)": [2.65, 2.71], "surface O (which had bonds to 2 Hf)": [-1.32, -0.73]}}, "shift_of_the_vacuum_level_on_adsorption_eV": 0.1, "moments_muB": {"free_adsorbate": 2.0, "clean_slab": 0.0, "slab_with_the_adsorbate": 0.0, "of_which_on_the_adsorbate_by_hirshfeld": 0.0}, "vibrations": {"about": "Harmonic and unscaled. The slab is fixed but for atoms bonded to the adsorbate (unless 6.5 or more times as heavy as their partner), so some modes are partly the slab's. The zero-point change is with all of it fixed. The adsorbed list has only modes with over 12% of their kinetic energy on the adsorbate. Modes against the surface are rough, and those under 100 cm⁻¹ aren't listed.", "adsorbed_per_cm": [871], "change_of_zero_point_energy_on_adsorption_eV": 0.08}, "other_relaxed_structures": [{"binding": "It is bonded to 2 Hf and 1 O of the surface. Within the slab 1 Hf–O bond opened and 1 Hf–O bond formed.", "closest_bonds": ["adsorbate O to surface Hf (which had bonds to 6 O), 2.23 Å", "adsorbate O to surface Hf (which had bonds to 5 O), 2.24 Å"], "energy_from_the_same_zero_eV": -3.0}], "structure": {"about": "In Å, from the slab's nearest atom, with z along the outward normal.", "cell_ang": [[10.179, 0.0, 0.0], [0.0, 10.368, 0.0], [0.0, 0.0, 27.0]], "adsorbate": ["O 1.45 0.11 0.34"], "nearest_atoms_of_the_slab": ["O 0.00 0.00 0.00", "Hf 1.32 -1.55 -0.92", "Hf 3.23 1.25 -0.58", "O 2.76 -0.34 -1.93", "O 2.23 2.79 0.25", "O 2.31 -2.89 0.23", "O 0.34 -0.59 -2.70", "O 4.82 0.00 -0.02", "O 2.28 2.19 -2.31", "Hf -1.68 1.33 -0.65", "O -0.39 2.60 -1.37", "O -0.39 -2.60 -1.33"]}}, "orbital_levels_from_the_vacuum_eV": {"about": "A thin slab's edges differ from a thick crystal's, and may be those of either face. An empty level within 1.2 eV of the vacuum is left out.", "r²SCAN+rVV10": {"clean_slab_over_the_whole_zone": {"highest_filled": -7.39, "lowest_empty": -3.16}, "free_adsorbate": {"highest_filled": -7.89, "lowest_empty": -5.43}, "with_the_adsorbate_on_the_mesh": {"highest_filled": -7.22, "lowest_empty": -3.39, "shares_of_those_on_the_adsorbate": [0.37, 0.29]}}, "HSE06": {"clean_slab_over_the_whole_zone": {"highest_filled": -8.09, "lowest_empty": -2.76}, "free_adsorbate": {"highest_filled": -9.06, "lowest_empty": -4.72}, "with_the_adsorbate_on_the_mesh": {"highest_filled": -8.07, "lowest_empty": -2.86, "shares_of_those_on_the_adsorbate": [0.34, 0.0]}}}, "runs_below": "They are those on the slab with its adsorbate, and any that ran out of memory. The references' had like inputs, and are left out with their warnings. The first steps were stopped after six on purpose, which the DFT code can call a failure.", "run_times": ["search for poses with the learned potential PET-MAD-S 1.6.0 and D3 (97 atoms): 374 s on 16 vCPUs (Intel Xeon).", "r²SCAN+rVV10 first steps from several poses in the DFT code, 4 runs (97 atoms): 242 to 541 s each on 8 vCPUs (AMD EPYC).", "r²SCAN+rVV10 relaxation, 2 runs (97 atoms): 100 to 149 s each on 8 vCPUs (AMD EPYC).", "r²SCAN+rVV10 forces at displaced structures, for vibrations, in the DFT code (97 atoms): 277 s on 8 vCPUs (AMD EPYC).", "r²SCAN+rVV10 single point, 2 runs (97 atoms): 125 to 236 s each on 8 vCPUs (AMD EPYC).", "rev-vdW-DF2 and RPBE single points (97 atoms): 30 s on 8 vCPUs (AMD EPYC).", "HSE06 single point (97 atoms): 12 s on one H200.", "ωB97M-V single point (97 atoms): 25 s on one H200."]}